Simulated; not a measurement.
{"formula": "BaMgCdAs2", "space_group": "P3m1", "property": "band gap", "method": {"name": "HSE06, without phonons or spin–orbit coupling, but for the values that name the coupling", "program": "dft", "known_error": "In our tests on 150 semiconductors to which it gave 1 to 4 eV, HSE06 missed the measured gap by 0.3 eV on average, and was up to about 1 eV too narrow in ionic ones."}, "notes": ["In our tests on 16 gaps under 4 eV, HSE06 with the coupling was 0.2 eV narrower than measured on average, and it can be 1 eV narrower in an ionic crystal."], "values": {"band_gap_eV": 1.31, "gap_type": "direct", "valence_top_at": "Γ", "conduction_bottom_at": "Γ", "least_direct_gap_eV": 1.31, "band_gap_with_spin_orbit_eV": 1.22}, "structure": {"cell": {"a": 4.493, "c": 7.704}, "sites": [["Ba", "1a", 0, 0, 0], ["Mg", "1b", "1/3", "2/3", 0.3801], ["Cd", "1c", "2/3", "1/3", 0.6287], ["As", "1b", "1/3", "2/3", 0.7352], ["As", "1c", "2/3", "1/3", 0.2713]], "relaxed_in": "r²SCAN+rVV10", "starting_structure": "a calculated one from the Open Quantum Materials Database"}, "ground_state": {"method": "r²SCAN+rVV10", "program": "dft", "energy_above_hull_meV_per_atom": 0, "band_gap_eV": 1.04, "magnetic_order": "none"}, "notes_on_the_results": {"notes": ["The gap with spin–orbit coupling is HSE06's, less the 0.09 eV that the coupling takes from the gap in r²SCAN on this structure."]}, "run_times": {"this_property": ["HSE06 single point with band energies (5 atoms, 144 k-points, bands at 1 k-point): 20 s on 16 vCPUs (Intel Xeon).", "r²SCAN single point, 2 runs (5 atoms): 9 s (75 k-points) and 9 s (375 k-points) on 4 vCPUs.", "r²SCAN single point with band energies, 2 runs (5 atoms, 75 k-points): 5 s (bands at 7 k-points) and 20 s (bands at 68 k-points) on 4 vCPUs.", "r²SCAN+SOC single point with band energies (5 atoms, 75 k-points, with a search for the band edges over many further k-points): 10 s on 16 vCPUs (AMD EPYC).", "Together these used 11 vCPU-minutes.", "Of these, the runs added for a study of the band edges with spin–orbit coupling (methods run: r²SCAN, r²SCAN+SOC) used 5.5 vCPU-minutes.", "A calculation may also rest on runs that weren't added for it."]}}